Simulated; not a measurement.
{"formula": "ZnTaNbO6", "space_group": "P-31c", "property": "refractive index and optical absorption", "method": {"name": "r²SCAN by independent particles, moved to HSE06's gap, without excitons, local fields, phonons or spin–orbit coupling", "program": "dft", "known_error": "In our tests on 54 crystals with direct gaps over 1.2 eV, it missed the refractive index measured below the gap by 3% on average, while Abbe numbers were about a quarter too high, and absorption near the edge was often only half the measured."}, "notes": ["The onsets share the error of HSE06's gap. In our tests on 35 oxides of early transition metals to which it gave over 4 eV, HSE06's gap was always wider than the measured one, mostly an edge of absorption, by 1.0 eV on average.", "Coordinates of k are in the reciprocal axes of the conventional cell.", "The remaining notes are on the crystal's structure and ground state.", "In a wide-gap oxide of Ti, V, Nb, Ta, Mo or W, the gap in r²SCAN is typically 0 to 15% below the measured edge of absorption, by our tests."], "caution": "The crystal's structure or ground state is in some doubt; see the notes after the results.", "structure": {"cell": {"a": 5.186, "c": 8.923}, "sites": [["Zn", "2b", 0, 0, 0], ["Ta", "2c", "1/3", "2/3", 0.25], ["Nb", "2d", "2/3", "1/3", 0.25], ["O", "12i", 0.0005, 0.3504, 0.1323]], "relaxed_in": "r²SCAN", "starting_structure": "a calculated one from the Alexandria database"}, "values": {"refractive_index_at_long_wavelengths": 2.2, "electronic_permittivity": 4.82, "refractive_index_at_589_nm": 2.26, "refractive_index_at_589_nm_by_polarisation": {"across c": 2.33, "along c": 2.12}, "birefringence_at_long_wavelengths": 0.188, "birefringence_at_589_nm": 0.202, "abbe_number": 26, "onset_of_direct_absorption_at_1_per_μm_eV": 4.85, "onset_above_band_gap_eV": 0.37, "onset_of_direct_absorption_at_10_per_μm_eV": 5.08, "direct_absorption_at_589_nm_per_μm": 0, "efficiency_of_an_ideal_solar_cell_0.5_μm_thick_by_direct_absorption_percent": 0.0}, "ground_state": {"method": "r²SCAN", "program": "dft", "energy_above_hull_meV_per_atom": 102, "magnetic_order": "none"}, "notes_on_the_results": {"notes": ["Every transition is moved up by 1.11 eV, which makes the least direct gap 4.65 eV, as in HSE06. The band gap in HSE06 is 4.49 eV, and without phonons nothing is absorbed between the two.", "The transition across r²SCAN's least direct gap, at a point near k = (0.31, 0.29, 0.46), is forbidden or nearly so: its Kane energy 2|p|²/m is under 0.01 eV. The first transition at that point whose mean Kane energy is 1 eV or more lies 1.67 eV higher.", "Up to 12 eV, the mean ε₂, smoothed by 0.1 eV, has peaks of 7.5 at 5.8 eV, 6.2 at 6.8 eV and 4.8 at 8.5 eV.", "The remaining notes are on the crystal's structure and ground state.", "Another structure of this formula, one built by analogy with a form of MnTaNbO₆, in space group P2_12_12, lies 102 meV per atom below the crystal."]}, "run_times": {"this_property": ["HSE06 single point with band energies (18 atoms, 48 k-points, bands at 4 k-points): 27 s on 16 vCPUs (AMD EPYC).", "r²SCAN single point with independent-particle optics (18 atoms, 96 k-points, 143 bands, k·p interpolation between the k-points): 73 s on 4 vCPUs (AMD EPYC).", "r²SCAN single point with independent-particle optics (18 atoms, 96 k-points, 1 k-point for the optics, 50 empty bands): 17 s on 4 vCPUs (AMD EPYC).", "Together these used 13 vCPU-minutes."]}}